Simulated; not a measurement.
{"series": "A molecule breaks one of a surface atom's bonds (the etchant: H₂O; the proton's relay: none; the surface: α-quartz SiO₂(0001) with 9.7 geminal silanols per nm²; the site: 1; the atom's end groups at first: F₂; the kind of bond: one to the solid; the earlier steps' gas: HF)", "what_changes": "the number of earlier steps on that atom", "about": "These values are gathered from the members' own records, and the series may have further members that aren't given here. A pair of members is compared in the methods that have both. The methods disagree on it if two put it in opposite orders, each by more than any stated margin, and it's otherwise too close to tell if one is within that margin. Signs are counted likewise. A percentage is null where the mean size is within the margin. Agreement between methods doesn't show that they're right.", "quantities": [{"quantity": "the barrier from the lowest earlier minimum on the surface to the saddle, in eV", "methods_and_checks": ["Plane-wave PAW DFT on slabs in the DFT code, with no zero-point terms. A learned potential proposed the structures, r²SCAN+rVV10 converged them, and any other method is a single point on those. Where 17 saddles from the same search were set against experiments, mostly for small molecules on silicon and metals, r²SCAN+rVV10's energy from the gas was off by 0.38 eV on average (70% of their mean size), and too low in 16. Against seven measured activation energies of eliminations from silanes, halodisilanes and germanes in the gas, r²SCAN+rVV10 with zero-point terms was off by 0.18 eV on average (8%), and missed our mark on the changes between like reactions (0.28 eV off, or about 100% of their mean size). On those molecules ωB97M-V (7%) and CCSD(T) (5%) met our marks. The highest step of one atom's removal didn't predict the measured activation energies of eight whole etches of Si and SiO₂, and missed our mark. Three of those, all by halogens or their atoms, had a stage for which no path to a stable product was found, and the other five were off by 0.8 eV on average (about 80%). RPBE has no dispersion term, so can put a state that dispersion binds, as it does a large adsorbed molecule, far too high. The methods' agreement is therefore also counted without it. A value “on a cluster” is a hybrid's on the slab, corrected to the named method on a cluster that is cut from it, and so isn't independent of that hybrid's."], "members": [{"member": "0, (*O)₂SiF₂, bond to *O (a back bond)", "r²SCAN+rVV10": 1.39, "CCSD(T) on a cluster": 1.61, "HSE06-D3(BJ)": 1.48, "rev-vdW-DF2": 1.37, "RPBE": 1.7, "ωB97M-V": 1.49}, {"member": "1, (*O)SiF₃, bond to *O (a back bond)", "r²SCAN+rVV10": 1.48, "CCSD(T) on a cluster": 1.76, "HSE06-D3(BJ)": 1.51, "rev-vdW-DF2": 1.5, "RPBE": 1.95, "ωB97M-V": 1.62}], "agreement": {"margin": 0.03, "all methods but CCSD(T) on a cluster and RPBE": {"on_each_member's_sign": {"agree": 2, "disagree": 0}, "on_each_pair's_order": {"agree": 0, "disagree": 0, "too_close_to_tell": 1}}, "all methods": {"on_each_member's_sign": {"agree": 2, "disagree": 0}, "on_each_pair's_order": {"agree": 0, "disagree": 0, "too_close_to_tell": 1}}, "HSE06-D3(BJ) against r²SCAN+rVV10": {"on_each_member's_sign": {"agree": 2, "disagree": 0}, "on_each_pair's_order": {"agree": 0, "disagree": 0, "too_close_to_tell": 1}, "mean_difference": 0.06, "mean_absolute_difference_as_percent_of_the_mean_size": 4.2, "mean_absolute_difference_in_changes_between_members_as_percent_of_their_mean_size": 66.7}, "rev-vdW-DF2 against r²SCAN+rVV10": {"on_each_member's_sign": {"agree": 2, "disagree": 0}, "on_each_pair's_order": {"agree": 1, "disagree": 0}, "mean_difference": 0.0, "mean_absolute_difference_as_percent_of_the_mean_size": 1.4, "mean_absolute_difference_in_changes_between_members_as_percent_of_their_mean_size": 44.4}, "ωB97M-V against r²SCAN+rVV10": {"on_each_member's_sign": {"agree": 2, "disagree": 0}, "on_each_pair's_order": {"agree": 1, "disagree": 0}, "mean_difference": 0.12, "mean_absolute_difference_as_percent_of_the_mean_size": 8.4, "mean_absolute_difference_in_changes_between_members_as_percent_of_their_mean_size": 44.4}, "CCSD(T) on a cluster against r²SCAN+rVV10": {"on_each_member's_sign": {"agree": 2, "disagree": 0}, "on_each_pair's_order": {"agree": 1, "disagree": 0}, "mean_difference": 0.25, "mean_absolute_difference_as_percent_of_the_mean_size": 17.4, "mean_absolute_difference_in_changes_between_members_as_percent_of_their_mean_size": 66.7}, "RPBE against r²SCAN+rVV10": {"on_each_member's_sign": {"agree": 2, "disagree": 0}, "on_each_pair's_order": {"agree": 1, "disagree": 0}, "mean_difference": 0.39, "mean_absolute_difference_as_percent_of_the_mean_size": 27.2, "mean_absolute_difference_in_changes_between_members_as_percent_of_their_mean_size": 177.8}}}, {"quantity": "the largest rise on the whole way from the reactants to the products, any desorption included, in eV", "methods_and_checks": ["Plane-wave PAW DFT on slabs in the DFT code, with no zero-point terms. A learned potential proposed the structures, r²SCAN+rVV10 converged them, and any other method is a single point on those. Where 17 saddles from the same search were set against experiments, mostly for small molecules on silicon and metals, r²SCAN+rVV10's energy from the gas was off by 0.38 eV on average (70% of their mean size), and too low in 16. Against seven measured activation energies of eliminations from silanes, halodisilanes and germanes in the gas, r²SCAN+rVV10 with zero-point terms was off by 0.18 eV on average (8%), and missed our mark on the changes between like reactions (0.28 eV off, or about 100% of their mean size). On those molecules ωB97M-V (7%) and CCSD(T) (5%) met our marks. The highest step of one atom's removal didn't predict the measured activation energies of eight whole etches of Si and SiO₂, and missed our mark. Three of those, all by halogens or their atoms, had a stage for which no path to a stable product was found, and the other five were off by 0.8 eV on average (about 80%). RPBE has no dispersion term, so can put a state that dispersion binds, as it does a large adsorbed molecule, far too high. The methods' agreement is therefore also counted without it. A value “on a cluster” is a hybrid's on the slab, corrected to the named method on a cluster that is cut from it, and so isn't independent of that hybrid's."], "members": [{"member": "0, (*O)₂SiF₂, bond to *O (a back bond)", "r²SCAN+rVV10": 1.39, "CCSD(T) on a cluster": 1.61, "HSE06-D3(BJ)": 1.48, "rev-vdW-DF2": 1.37, "RPBE": 1.7, "ωB97M-V": 1.49}, {"member": "1, (*O)SiF₃, bond to *O (a back bond)", "r²SCAN+rVV10": 1.48, "CCSD(T) on a cluster": 1.76, "HSE06-D3(BJ)": 1.51, "rev-vdW-DF2": 1.5, "RPBE": 1.95, "ωB97M-V": 1.62}], "agreement": {"margin": 0.03, "all methods but CCSD(T) on a cluster and RPBE": {"on_each_member's_sign": {"agree": 2, "disagree": 0}, "on_each_pair's_order": {"agree": 0, "disagree": 0, "too_close_to_tell": 1}}, "all methods": {"on_each_member's_sign": {"agree": 2, "disagree": 0}, "on_each_pair's_order": {"agree": 0, "disagree": 0, "too_close_to_tell": 1}}, "HSE06-D3(BJ) against r²SCAN+rVV10": {"on_each_member's_sign": {"agree": 2, "disagree": 0}, "on_each_pair's_order": {"agree": 0, "disagree": 0, "too_close_to_tell": 1}, "mean_difference": 0.06, "mean_absolute_difference_as_percent_of_the_mean_size": 4.2, "mean_absolute_difference_in_changes_between_members_as_percent_of_their_mean_size": 66.7}, "rev-vdW-DF2 against r²SCAN+rVV10": {"on_each_member's_sign": {"agree": 2, "disagree": 0}, "on_each_pair's_order": {"agree": 1, "disagree": 0}, "mean_difference": 0.0, "mean_absolute_difference_as_percent_of_the_mean_size": 1.4, "mean_absolute_difference_in_changes_between_members_as_percent_of_their_mean_size": 44.4}, "ωB97M-V against r²SCAN+rVV10": {"on_each_member's_sign": {"agree": 2, "disagree": 0}, "on_each_pair's_order": {"agree": 1, "disagree": 0}, "mean_difference": 0.12, "mean_absolute_difference_as_percent_of_the_mean_size": 8.4, "mean_absolute_difference_in_changes_between_members_as_percent_of_their_mean_size": 44.4}, "CCSD(T) on a cluster against r²SCAN+rVV10": {"on_each_member's_sign": {"agree": 2, "disagree": 0}, "on_each_pair's_order": {"agree": 1, "disagree": 0}, "mean_difference": 0.25, "mean_absolute_difference_as_percent_of_the_mean_size": 17.4, "mean_absolute_difference_in_changes_between_members_as_percent_of_their_mean_size": 66.7}, "RPBE against r²SCAN+rVV10": {"on_each_member's_sign": {"agree": 2, "disagree": 0}, "on_each_pair's_order": {"agree": 1, "disagree": 0}, "mean_difference": 0.39, "mean_absolute_difference_as_percent_of_the_mean_size": 27.2, "mean_absolute_difference_in_changes_between_members_as_percent_of_their_mean_size": 177.8}}}, {"quantity": "the saddle's energy from the gas, in eV", "methods_and_checks": ["Plane-wave PAW DFT on slabs in the DFT code, with no zero-point terms. A learned potential proposed the structures, r²SCAN+rVV10 converged them, and any other method is a single point on those. Where 17 saddles from the same search were set against experiments, mostly for small molecules on silicon and metals, r²SCAN+rVV10's energy from the gas was off by 0.38 eV on average (70% of their mean size), and too low in 16. Against seven measured activation energies of eliminations from silanes, halodisilanes and germanes in the gas, r²SCAN+rVV10 with zero-point terms was off by 0.18 eV on average (8%), and missed our mark on the changes between like reactions (0.28 eV off, or about 100% of their mean size). On those molecules ωB97M-V (7%) and CCSD(T) (5%) met our marks. The highest step of one atom's removal didn't predict the measured activation energies of eight whole etches of Si and SiO₂, and missed our mark. Three of those, all by halogens or their atoms, had a stage for which no path to a stable product was found, and the other five were off by 0.8 eV on average (about 80%). RPBE has no dispersion term, so can put a state that dispersion binds, as it does a large adsorbed molecule, far too high. The methods' agreement is therefore also counted without it. A value “on a cluster” is a hybrid's on the slab, corrected to the named method on a cluster that is cut from it, and so isn't independent of that hybrid's."], "members": [{"member": "0, (*O)₂SiF₂, bond to *O (a back bond)", "r²SCAN+rVV10": 0.66, "CCSD(T) on a cluster": 0.93, "HSE06-D3(BJ)": 0.8, "rev-vdW-DF2": 0.71, "RPBE": 1.34, "ωB97M-V": 0.8}, {"member": "1, (*O)SiF₃, bond to *O (a back bond)", "r²SCAN+rVV10": 0.77, "CCSD(T) on a cluster": 1.07, "HSE06-D3(BJ)": 0.88, "rev-vdW-DF2": 0.86, "RPBE": 1.56, "ωB97M-V": 0.94}], "agreement": {"margin": 0.03, "all methods but CCSD(T) on a cluster and RPBE": {"on_each_member's_sign": {"agree": 2, "disagree": 0}, "on_each_pair's_order": {"agree": 1, "disagree": 0}}, "all methods": {"on_each_member's_sign": {"agree": 2, "disagree": 0}, "on_each_pair's_order": {"agree": 1, "disagree": 0}}, "HSE06-D3(BJ) against r²SCAN+rVV10": {"on_each_member's_sign": {"agree": 2, "disagree": 0}, "on_each_pair's_order": {"agree": 1, "disagree": 0}, "mean_difference": 0.125, "mean_absolute_difference_as_percent_of_the_mean_size": 17.5, "mean_absolute_difference_in_changes_between_members_as_percent_of_their_mean_size": 27.3}, "rev-vdW-DF2 against r²SCAN+rVV10": {"on_each_member's_sign": {"agree": 2, "disagree": 0}, "on_each_pair's_order": {"agree": 1, "disagree": 0}, "mean_difference": 0.07, "mean_absolute_difference_as_percent_of_the_mean_size": 9.8, "mean_absolute_difference_in_changes_between_members_as_percent_of_their_mean_size": 36.4}, "ωB97M-V against r²SCAN+rVV10": {"on_each_member's_sign": {"agree": 2, "disagree": 0}, "on_each_pair's_order": {"agree": 1, "disagree": 0}, "mean_difference": 0.155, "mean_absolute_difference_as_percent_of_the_mean_size": 21.7, "mean_absolute_difference_in_changes_between_members_as_percent_of_their_mean_size": 27.3}, "CCSD(T) on a cluster against r²SCAN+rVV10": {"on_each_member's_sign": {"agree": 2, "disagree": 0}, "on_each_pair's_order": {"agree": 1, "disagree": 0}, "mean_difference": 0.285, "mean_absolute_difference_as_percent_of_the_mean_size": 39.9, "mean_absolute_difference_in_changes_between_members_as_percent_of_their_mean_size": 27.3}, "RPBE against r²SCAN+rVV10": {"on_each_member's_sign": {"agree": 2, "disagree": 0}, "on_each_pair's_order": {"agree": 1, "disagree": 0}, "mean_difference": 0.735, "mean_absolute_difference_as_percent_of_the_mean_size": 102.8, "mean_absolute_difference_in_changes_between_members_as_percent_of_their_mean_size": 100.0}}}, {"quantity": "the adsorption energy, in eV", "methods_and_checks": ["Plane-wave PAW DFT on slabs in the DFT code, with no zero-point terms. A learned potential proposed the structures, r²SCAN+rVV10 converged them, and any other method is a single point on those. Where 17 saddles from the same search were set against experiments, mostly for small molecules on silicon and metals, r²SCAN+rVV10's energy from the gas was off by 0.38 eV on average (70% of their mean size), and too low in 16. Against seven measured activation energies of eliminations from silanes, halodisilanes and germanes in the gas, r²SCAN+rVV10 with zero-point terms was off by 0.18 eV on average (8%), and missed our mark on the changes between like reactions (0.28 eV off, or about 100% of their mean size). On those molecules ωB97M-V (7%) and CCSD(T) (5%) met our marks. The highest step of one atom's removal didn't predict the measured activation energies of eight whole etches of Si and SiO₂, and missed our mark. Three of those, all by halogens or their atoms, had a stage for which no path to a stable product was found, and the other five were off by 0.8 eV on average (about 80%). RPBE has no dispersion term, so can put a state that dispersion binds, as it does a large adsorbed molecule, far too high. The methods' agreement is therefore also counted without it. A value “on a cluster” is a hybrid's on the slab, corrected to the named method on a cluster that is cut from it, and so isn't independent of that hybrid's."], "members": [{"member": "0, (*O)₂SiF₂, bond to *O (a back bond)", "CCSD(T) on a cluster": -0.69, "HSE06-D3(BJ)": -0.67, "rev-vdW-DF2": -0.66, "RPBE": -0.36, "ωB97M-V": -0.68}, {"member": "1, (*O)SiF₃, bond to *O (a back bond)", "r²SCAN+rVV10": -0.71, "CCSD(T) on a cluster": -0.69, "HSE06-D3(BJ)": -0.64, "rev-vdW-DF2": -0.63, "RPBE": -0.38, "ωB97M-V": -0.67}]}, {"quantity": "the reaction energy, in eV", "methods_and_checks": ["Plane-wave PAW DFT on slabs in the DFT code, with no zero-point terms. A learned potential proposed the structures, r²SCAN+rVV10 converged them, and any other method is a single point on those. Where 17 saddles from the same search were set against experiments, mostly for small molecules on silicon and metals, r²SCAN+rVV10's energy from the gas was off by 0.38 eV on average (70% of their mean size), and too low in 16. Against seven measured activation energies of eliminations from silanes, halodisilanes and germanes in the gas, r²SCAN+rVV10 with zero-point terms was off by 0.18 eV on average (8%), and missed our mark on the changes between like reactions (0.28 eV off, or about 100% of their mean size). On those molecules ωB97M-V (7%) and CCSD(T) (5%) met our marks. The highest step of one atom's removal didn't predict the measured activation energies of eight whole etches of Si and SiO₂, and missed our mark. Three of those, all by halogens or their atoms, had a stage for which no path to a stable product was found, and the other five were off by 0.8 eV on average (about 80%). RPBE has no dispersion term, so can put a state that dispersion binds, as it does a large adsorbed molecule, far too high. The methods' agreement is therefore also counted without it. A value “on a cluster” is a hybrid's on the slab, corrected to the named method on a cluster that is cut from it, and so isn't independent of that hybrid's."], "members": [{"member": "0, (*O)₂SiF₂, bond to *O (a back bond)", "note": "It's to the lowest product found. The path's own is -0.35 eV in r²SCAN+rVV10. ", "r²SCAN+rVV10": -0.46, "CCSD(T) on a cluster": -0.34, "HSE06-D3(BJ)": -0.33, "rev-vdW-DF2": -0.36, "RPBE": 0.05, "ωB97M-V": -0.41}, {"member": "1, (*O)SiF₃, bond to *O (a back bond)", "note": "It's to the lowest product found. The path's own is +0.20 eV in r²SCAN+rVV10.", "r²SCAN+rVV10": 0.15, "CCSD(T) on a cluster": 0.19, "HSE06-D3(BJ)": 0.09, "rev-vdW-DF2": -0.04, "RPBE": -0.72, "ωB97M-V": 0.17}], "agreement": {"margin": 0.03, "all methods but CCSD(T) on a cluster and RPBE": {"on_each_member's_sign": {"agree": 1, "disagree": 1}, "on_each_pair's_order": {"agree": 1, "disagree": 0}}, "all methods": {"on_each_member's_sign": {"agree": 0, "disagree": 2}, "on_each_pair's_order": {"agree": 0, "disagree": 1}}, "HSE06-D3(BJ) against r²SCAN+rVV10": {"on_each_member's_sign": {"agree": 2, "disagree": 0}, "on_each_pair's_order": {"agree": 1, "disagree": 0}, "mean_difference": 0.035, "mean_absolute_difference_as_percent_of_the_mean_size": 31.1, "mean_absolute_difference_in_changes_between_members_as_percent_of_their_mean_size": 31.1}, "rev-vdW-DF2 against r²SCAN+rVV10": {"on_each_member's_sign": {"agree": 1, "disagree": 1}, "on_each_pair's_order": {"agree": 1, "disagree": 0}, "mean_difference": -0.045, "mean_absolute_difference_as_percent_of_the_mean_size": 47.5, "mean_absolute_difference_in_changes_between_members_as_percent_of_their_mean_size": 47.5}, "ωB97M-V against r²SCAN+rVV10": {"on_each_member's_sign": {"agree": 2, "disagree": 0}, "on_each_pair's_order": {"agree": 1, "disagree": 0}, "mean_difference": 0.035, "mean_absolute_difference_as_percent_of_the_mean_size": 11.5, "mean_absolute_difference_in_changes_between_members_as_percent_of_their_mean_size": 4.9}, "CCSD(T) on a cluster against r²SCAN+rVV10": {"on_each_member's_sign": {"agree": 2, "disagree": 0}, "on_each_pair's_order": {"agree": 1, "disagree": 0}, "mean_difference": 0.08, "mean_absolute_difference_as_percent_of_the_mean_size": 26.2, "mean_absolute_difference_in_changes_between_members_as_percent_of_their_mean_size": 13.1}, "RPBE against r²SCAN+rVV10": {"on_each_member's_sign": {"agree": 0, "disagree": 2}, "on_each_pair's_order": {"agree": 0, "disagree": 1}, "mean_difference": -0.18, "mean_absolute_difference_as_percent_of_the_mean_size": 226.2, "mean_absolute_difference_in_changes_between_members_as_percent_of_their_mean_size": 226.2}}}]}